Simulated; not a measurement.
{"formula": "BaSrGe3", "space_group": "Cmcm", "property": "Bader charges", "method": {"name": "r²SCAN, with Bader's analysis of the density", "program": "our DFT code", "known_error": "In our tests on over 100 crystals, our DFT code's and VASP's mean charges of an element differed by 0.01 e in the median, and by about 0.3 e at most, in perchlorates, where our DFT code's match a calculation with all the electrons."}, "notes": ["Sites are numbered by element in the order of the structure's list, and are given only where an element's atoms differ by 0.05 e or more.", "A Bader charge is not an oxidation state: in a salt it's usually smaller, and in an alloy it also counts how the atoms share the space.", "Our own script averages the atoms' charges, and gives any maximum of the density on a bond between two like atoms of a non-metal or metalloid to those atoms.", "Electrons between the atoms, as in an electride, count as an atom's unless the density has a maximum there."], "values": {"mean_charges_e": {"Ba": 1.24, "Sr": 1.32, "Ge": -0.85}, "charges_of_unlike_sites_e": {"Ge1": -0.76, "Ge2": -0.61, "Ge3": -1.19}, "mean_basin_volumes_Å3": {"Ba": 28.4, "Sr": 21.6, "Ge": 31.2}}, "structure": {"cell": {"a": 4.909, "b": 27.798, "c": 4.208}, "sites": [["Ba", "4c", 0, 0.0745, 0.25], ["Sr", "4c", 0, 0.7976, 0.25], ["Ge", "4c", 0, 0.3757, 0.25], ["Ge", "4c", 0, 0.4747, 0.25], ["Ge", "4c", 0, 0.6791, 0.25]], "relaxed_in": "r²SCAN", "starting_structure": "a calculated one from the Alexandria database"}, "ground_state": {"method": "r²SCAN", "program": "our DFT code", "energy_above_hull_meV_per_atom": 53, "magnetic_order": "none"}, "run_times": {"this_property": ["Our DFT code, r²SCAN single point with Bader charges (10 atoms, 320 k-points): 42 s on 4 vCPUs (AMD EPYC)."]}}